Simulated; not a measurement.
{"formula": "KSr2UO5", "space_group": "Immm", "property": "magnetic ground state among collinear orders", "method": {"name": "r²SCAN+U (U = 1 eV on uranium)", "program": "dft", "known_error": "On oxides and halides of Ce and uranium we have tested it on only two measured magnets, which are too few to give its error."}, "notes": ["The moments are spins alone, and a site's is that within a sphere whose radius is about 0.4 of its atom's shortest bond.", "A label such as O2 counts that element's sites, in the structure's order.", "The values with spin–orbit coupling rest on a further run, with no atom moved and the spins started along c. All the others leave it out. A small change in an actinide's spin doesn't show that the coupling matters little.", "The moments on uranium are the spins alone, without the orbital moment, which opposes the spin and is usually as large or larger. The real moments on uranium, and their order, may be quite different, or they may vanish.", "In our tests on UO₂, CeO₂ and CeF₃, the gap in r²SCAN+U was about 1 to 3 eV too narrow (against the measured gaps in Chen and Kaltsoyannis, J. Phys. Chem. C 126, 11426, 2022; Lukens et al., Chemical Science, 2023; and Itoh et al., Journal of Luminescence, 2009).", "With spin–orbit coupling a gap in r²SCAN+U is usually too narrow, so it needn't be nearer the real one than the gap without."], "caution": "Some of these results are doubtful; see the notes after them.", "values": {"magnetic_order": "antiferromagnetic", "kind_of_order_is_decided_in_this_method": true, "net_moment_μB_per_formula_unit": 0.0, "site_moments_μB": {"U": [0.9, -0.9], "O2": [0.03, -0.03]}, "with_spin_orbit": {"sizes_of_spin_moments_μB": {"U": 0.84}}, "without_it_on_the_same_k_points": {"sizes_of_spin_moments_μB": {"U": 0.9}}, "list_of_orders": [{"order": "the ground state's order (spins opposed in all of the U–U pairs at 4.33 Å, none at 6.29 Å and half at 7.05 Å)", "energy_meV_per_magnetic_atom": -3.3}, {"order": "spins opposed in all of the U–U pairs at 4.33 Å, all at 6.29 Å and half at 7.05 Å", "energy_meV_per_magnetic_atom": -3.3}, {"order": "spins opposed in none of the U–U pairs at 4.33 Å, none at 6.29 Å and all at 7.05 Å", "energy_meV_per_magnetic_atom": -0.2}, {"order": "spins opposed in none of the U–U pairs at 4.33 Å, all at 6.29 Å and half at 7.05 Å", "energy_meV_per_magnetic_atom": 0.0}, {"order": "parallel spins", "energy_meV_per_magnetic_atom": 0}]}, "structure": {"cell": {"a": 4.328, "b": 6.288, "c": 11.848}, "sites": [["K", "2a", 0, 0, 0], ["Sr", "4j", 0.5, 0, 0.2774], ["U", "2c", 0.5, 0.5, 0], ["O", "2d", 0.5, 0, 0.5], ["O", "8l", 0, 0.2239, 0.3638]], "relaxed_in": "r²SCAN+U (U = 1 eV on uranium)", "starting_structure": "a calculated one from the Alexandria database"}, "ground_state": {"method": "r²SCAN+U", "program": "dft", "energy_above_hull_meV_per_atom": 50}, "notes_on_the_results": {"notes": ["By their coarse meshes of k-points, the list's energies can be several meV off.", "Spins are opposed in all of the U–U pairs at 4.33 Å. The spins form alternating (101) layers, 4.1 Å apart. The pairs that O bridges at over 140° are U–O–U at 4.33 Å (180°), all opposed.", "This is the lowest state found from six collinear starts. The list's distances and energies, per U, are from rougher runs with fewer k-points, on the structure relaxed from parallel spins. With the full k-points, and relaxed only where that promised a gain, this state lies 3.3 meV per U below parallel spins. Relaxing this order promised next to no gain, so its structure is the one to which the parallel start relaxed. The list leaves out the state without moments, which lies at +850.", "The electrons with a U may settle in several states, and this is the lowest that a search found in this cell."]}}